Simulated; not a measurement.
{"formula": "SmTe2", "space_group": "P4/nmm", "property": "surface energy and work function", "of": {"face": "(0 0 1)", "termination": "Te, with Sm at 0.89 Å beneath it as cut"}, "method": {"name": "r²SCAN+rVV10 on a slab", "program": "our DFT code", "known_error": "In our r²SCAN tests, work functions were 0.2 eV too low on average and up to 0.7 (37 faces of 16 crystals), and five elements' mean surface energies within 21% of measurement; compounds' are untested."}, "notes": ["The surface stress is rough: in our test on one face of a metal, it went from 0.8 to 1.9 N/m with the mesh and the thickness.", "The cut breaks 10.0 Sm–Te (3.22 Å) bonds per nm², for the two new faces together.", "The slab is bare and stoichiometric. A learned potential (PET-OMat) chose its cut and starting positions, from which r²SCAN+rVV10 relaxed it. A reconstruction may have been missed, and no other thickness was tried.", "The values leave out spin–orbit coupling.", "The remaining notes are on the crystal's structure and ground state.", "Sm is calculated as trivalent, with its 4f electrons held in the core, so their moment and levels are left out. Its PAW file is pslibrary's, regenerated with an added f projector that was set by agreement with VASP.", "The ground state's values with spin–orbit coupling are our DFT code's without it, plus the changes that VASP finds in r²SCAN, since our DFT code can't add it with our PAW files that hold 4f electrons in the core."], "structure": {"origin_choice": 2, "cell": {"a": 4.466, "c": 8.971}, "sites": [["Sm", "2c", 0.25, 0.25, 0.2708], ["Te", "2a", 0.75, 0.25, 0], ["Te", "2c", 0.25, 0.25, 0.6299]], "relaxed_in": "r²SCAN+rVV10", "starting_structure": "a calculated one from the Materials Project", "slab": {"atoms": 12, "thickness_A": 17.9, "surface_cell": {"a": 4.47, "b": 4.47, "gamma": 90.0}}}, "values": {"surface_energy_J_per_m2": 0.57, "work_function_eV": 4.92, "tensile_surface_stress_averaged_over_directions_N_per_m": 2.0, "outer_atoms_move_out_from_slab_middle_A": {"Te": 0.09}}, "ground_state": {"method": "r²SCAN+rVV10", "program": "our DFT code", "energy_above_hull_meV_per_atom": 16, "magnetic_order_without_4f_moments": "none"}, "run_times": {"this_property": ["The learned potential PET-OMat, first guess at the structure, which DFT may not use (6 atoms): 7 s on 4 vCPUs (Intel Xeon).", "The learned potential PET-OMat, screening and relaxations of candidate slabs, 3 runs (at most 112 atoms): from 22 s (1 face) to 2.1 min (12 faces) on 16 vCPUs, summing to 3.1 min.", "Our DFT code, r²SCAN+rVV10 relaxation in a fixed cell, 4 runs (cell with vacuum): from 12 s (12 atoms, 81 k-points, 4 steps) to 2.7 min (48 atoms, 20 k-points, 5 steps) on 16 vCPUs (Intel Xeon), summing to 5.1 min.", "Our DFT code, r²SCAN+rVV10 single point, 8 runs: from 5 s (6 atoms, 1,352 k-points) to 1.8 min (30 atoms, 81 k-points, cell with vacuum) on 16 vCPUs, summing to 5.3 min.", "Our DFT code, r²SCAN+rVV10 single point with band energies (48 atoms, 42 k-points, bands at 17 k-points, cell with vacuum): 4.1 min on 16 vCPUs (Intel Xeon).", "Together these used 4.7 vCPU-hours.", "These runs were for 4 cuts of its faces together."]}}